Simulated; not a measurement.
{"material": "amorphous Sb₁₀Se₆₉Te₂₁", "nominal_atomic_percent": {"Sb": 10.0, "Se": 69.0, "Te": 21.0}, "how_its_cells_were_made": "A learned potential (a NEP) cooled 6 melts of about 100 atoms (starting temperature 1200 K) at 0.7 K/ps, under 0.3 GPa, and another, PET-MAD, annealed them. VASP, in r²SCAN+rVV10 without spin, then relaxed each glass's atoms and volume at 0 K. The melts were cooled under a load, which was chosen to bring six trial glasses near their measured densities. So fast a quench leaves more disorder than a real glass has, and the composition may really crystallise or unmix.", "cell": "Number 1 of 6. One cell's values scatter about the glass's.", "atoms_in_the_cell": {"Sb": 10, "Se": 69, "Te": 21}, "structure": {"method": "A learned potential's quench, last relaxed in r²SCAN+rVV10 by our DFT code.", "cubic_cell_side_angstrom": 14.807, "positions_angstrom": {"Sb": [[14.25, 12.22, 10.81], [12.19, 7.65, 6.03], [5.95, 12.48, 12.5], [10.34, 4.17, 9.58], [1.08, 0.02, 6.19], [10.54, 0.53, 12.46], [13.69, 1.27, 9.6], [11.51, 6.36, 13.37], [8.36, 13.38, 3.65], [5.53, 5.25, 4.88]], "Se": [[13.81, 11.23, 13.2], [11.08, 13.05, 0.63], [9.0, 5.52, 13.23], [10.29, 7.55, 10.03], [4.62, 1.89, 10.97], [14.69, 10.82, 4.06], [11.84, 11.26, 10.33], [4.05, 13.78, 1.31], [0.92, 14.42, 14.68], [4.15, 4.41, 1.2], [8.37, 4.7, 7.98], [11.14, 8.64, 11.88], [8.16, 1.51, 12.76], [6.64, 7.69, 5.34], [11.25, 0.3, 3.54], [8.54, 12.03, 12.17], [11.03, 4.06, 4.67], [4.14, 9.14, 13.79], [11.35, 8.19, 0.42], [8.02, 7.35, 3.43], [7.11, 11.34, 0.64], [7.67, 11.76, 6.86], [3.29, 6.46, 4.3], [5.36, 3.47, 12.64], [3.45, 1.47, 6.01], [13.28, 12.5, 1.12], [11.48, 3.05, 12.55], [9.4, 3.69, 3.06], [7.26, 4.12, 9.97], [1.16, 8.21, 6.14], [1.8, 10.37, 2.84], [4.32, 5.5, 12.25], [12.39, 4.03, 7.88], [1.25, 1.2, 8.5], [13.89, 13.35, 7.78], [6.06, 12.98, 9.94], [2.71, 5.14, 7.68], [1.09, 6.37, 11.46], [2.16, 5.21, 13.21], [14.39, 2.08, 5.45], [7.84, 13.54, 1.08], [10.24, 11.51, 3.69], [7.16, 0.92, 7.26], [2.69, 13.41, 11.85], [5.29, 9.99, 11.93], [9.97, 1.57, 9.25], [1.01, 3.44, 1.91], [11.06, 0.58, 0.22], [7.88, 7.63, 10.4], [4.95, 4.49, 7.3], [10.17, 6.02, 5.78], [0.39, 5.66, 1.3], [1.97, 14.67, 1.93], [7.87, 7.5, 12.72], [8.0, 2.55, 4.69], [6.65, 7.58, 1.51], [10.48, 9.26, 7.07], [4.68, 0.79, 14.77], [11.67, 4.5, 0.78], [3.24, 10.93, 7.92], [8.68, 11.42, 8.99], [0.03, 9.3, 9.45], [13.73, 14.6, 11.78], [1.03, 9.19, 0.95], [8.77, 10.55, 14.01], [6.57, 11.55, 4.02], [0.03, 9.99, 7.12], [10.94, 0.01, 5.8], [0.18, 3.2, 10.84]], "Te": [[6.5, 5.14, 0.76], [8.64, 10.05, 5.14], [2.62, 9.78, 10.1], [13.39, 6.33, 8.32], [1.75, 4.67, 5.4], [1.77, 10.4, 13.55], [4.07, 2.84, 3.34], [5.11, 14.43, 6.67], [6.41, 1.37, 3.11], [7.43, 1.46, 10.13], [11.43, 6.44, 2.31], [3.67, 9.0, 6.3], [10.71, 12.99, 8.9], [14.16, 6.76, 3.3], [13.68, 13.24, 3.64], [13.82, 2.12, 2.95], [14.77, 8.44, 12.51], [2.72, 0.88, 13.04], [3.72, 14.05, 9.48], [12.06, 12.46, 6.23], [13.95, 3.07, 13.15]]}}, "density": {"method": "The volume that VASP's r²SCAN+rVV10 gave after the learned potential's quench.", "known_error": "It was about 4% under the measured density in 32 chalcogenide glasses and films.", "g_per_cm3": 4.78}, "thermal_conductivity": {"method": "Calculated by the harmonic theory of Allen and Feldman, in r²SCAN+rVV10 without spin, by our plane-wave PAW DFT code. That relaxed the cell's atoms again at its volume, to 0.003 eV/Å, and found its force constants by perturbation theory, at 300 eV and Γ. They were interpolated to 4×4×4 wavevectors, with the long-ranged forces of the Born charges. A mode's diffusivity sums its couplings to the others by the heat flux, and we gave that sum's delta function a Gaussian's standard deviation of 0.31 meV, which is four spacings of the lower half of the modes. The modes have Bose–Einstein statistics, and the structure is frozen at every temperature. Anharmonicity, the long free paths of sound waves, any electrons' heat and a film's interfaces are left out.", "known_error": "It usually reads low, and it failed its check on changes. For about 35 chalcogenide glasses and films at room temperature, it gave a median of about 0.75 of the measured value, and 0.6 to 1.15 for eight in ten. Most bulk selenides read about 0.7, as did Ge₂Sb₂Te₅, the best-measured film, while one laboratory's films and two Te-rich glasses mostly read high. It followed the changes among bulk Ge–Ga–Se glasses, but among like tellurides it did worse than assuming none. Other temperatures are unchecked, and many such glasses soften or crystallise below 600 K.", "cautions": ["Some of these results are doubtful; see the notes after them."], "at_300_k_w_per_m_k": 0.14, "along_x_y_and_z_at_300_k_w_per_m_k": [0.135, 0.135, 0.149], "by_temperature_w_per_m_k": {"100 K": 0.13, "150 K": 0.136, "200 K": 0.138, "250 K": 0.139, "300 K": 0.14, "400 K": 0.14, "500 K": 0.14, "600 K": 0.141}, "notes_on_the_results": {"cautions": ["In this cell, some interpolated modes away from Γ are imaginary, and are left out."]}}, "run_times": ["r²SCAN+rVV10 relaxation, perturbation theory with a field and Allen–Feldman sums in our DFT code (100 atoms): 3,106 s on 16 vCPUs (AMD EPYC)."]}